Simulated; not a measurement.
{"formula": "LaIrAs2", "space_group": "Cmcm", "property": "Mössbauer parameters", "of": {"nucleus": "193Ir"}, "method": {"name": "r²SCAN", "program": "dft", "known_error": "These runs use's own PAW data, which differ from the ground state's."}, "notes": ["Spin–orbit coupling is left out, which can move the gradients at and beside Ir. In our tests it moved some heavy elements' by next to nothing, and Bi's in Bi₂Se₃ by over half."], "values": {"sites": {"Ir": {"isomer_shift_mm_per_s": -0.03, "quadrupole_splitting_mm_per_s": -1.9, "Vzz_1e21_V_per_m2": -11.4, "asymmetry": 0.71, "Vzz_axis": "along b (towards a neighbouring As)"}}}, "structure": {"cell": {"a": 4.421, "b": 16.457, "c": 4.61}, "sites": [["La", "4c", 0, 0.1086, 0.25], ["Ir", "4c", 0, 0.3138, 0.25], ["As", "4c", 0, 0.4632, 0.25], ["As", "4c", 0, 0.7472, 0.25]], "relaxed_in": "r²SCAN", "starting_structure": "a calculated one from the Alexandria database"}, "ground_state": {"method": "r²SCAN", "program": "dft", "energy_above_hull_meV_per_atom": 80, "magnetic_order": "none"}, "notes_on_the_results": {"notes": ["The parameters are for atoms at rest. Velocities are for the γ ray of 73 keV. The splitting has the sign of eQVzz, for the ground level's tabulated quadrupole moment Q of +751 mb (Stone, IAEA, INDC(NDS)-0833, 2021).", "By Löwdin's projections in the DFT code, Ir's d orbitals hold 8.07 electrons, and dxy + dx²−y² − (dxz + dyz)/2 − dz² is −0.14, with z along the axis of Vzz. These counts move charge from anions to cations, so they compare only between sites with like neighbours, and to about 0.03 electron. A positive imbalance makes Vzz more positive, but uneven p orbitals, which aren't counted, often outweigh it.", "The isomer shift is against Ir metal, from the density at the nucleus by a straight line that is fitted to the measured shifts of 7 sites. So few sites make the known error itself unsure, and five of them are complex ions, which we calculated in salts of our own choice."]}, "run_times": {"this_property": ["r²SCAN single point with electric field gradients (8 atoms, 2,250 k-points): 2.8 min on 4 vCPUs (Intel Xeon).", "r²SCAN single point with electric field gradients on a coarser k-mesh as a check (8 atoms, 1,188 k-points): 48 s on 4 vCPUs (Intel Xeon).", "r²SCAN single point (8 atoms, 540 k-points): 38 s on 4 vCPUs (AMD EPYC).", "Together these used 17 vCPU-minutes."]}}